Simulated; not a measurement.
{"formula": "ScSe", "space_group": "P-6m2", "property": "band gap", "method": {"name": "HSE06, without phonons or spin–orbit coupling", "program": "dft", "known_error": "In our tests HSE06 left no gap in two magnets that are measured to have one of about 1 eV or more."}, "notes": ["The calculation keeps the crystal's symmetry, so it could miss a gap that needs orbitals or charges to order, or atoms to pair.", "The remaining notes are on the crystal's structure and ground state.", "r²SCAN can give a metal moments that are too large, or that the real one lacks, and can choose the wrong order."], "caution": "The crystal's structure or ground state is in some doubt; see the notes after the results.", "values": {"band_gap_eV": 0.0, "sizes_of_the_largest_moments_within_atomic_spheres_μB": {"Sc": 0.48}}, "structure": {"cell": {"a": 3.668, "c": 3.56}, "sites": [["Sc", "1a", 0, 0, 0], ["Se", "1d", "1/3", "2/3", 0.5]], "relaxed_in": "r²SCAN", "starting_structure": "a calculated one from the Alexandria database"}, "ground_state": {"method": "r²SCAN", "program": "dft", "energy_above_hull_meV_per_atom": 62, "band_gap_eV": 0.0, "magnetic_order": "ferromagnetic"}, "notes_on_the_results": {"notes": ["Neither spin has a gap at the Fermi level in HSE06.", "The remaining notes are on the crystal's structure and ground state.", "The crystal lies 62 meV per atom above another structure of this formula, one built by analogy with a form of ScTe, in space group P6_3/mmc.", "Another structure of this formula, a measured one (COD 1537916) in space group Fm-3m, lies 29 meV per atom below the crystal."]}, "run_times": {"this_property": ["HSE06 single point with band energies (2 atoms, 8×8×8 k-mesh, bands at 4 k-points, spin-polarised): 24 s on 16 vCPUs (Intel Xeon)."]}}